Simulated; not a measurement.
{"formula": "SrSc(PO4)2", "space_group": "C2/m", "property": "band gap", "method": {"name": "HSE06, without phonons or spin–orbit coupling", "program": "dft", "known_error": "We have no test on such magnets, and in our tests on 44 magnetic insulators of 3d metals HSE06 missed the measured gap by 0.7 eV on average."}, "notes": ["The least direct gap is taken within one spin.", "Coordinates of k are in the reciprocal axes of the conventional cell.", "The remaining notes are on the crystal's structure and ground state.", "r²SCAN can choose the wrong magnetic order, or give one to a crystal that really has none."], "caution": "The crystal's structure or ground state is in some doubt; see the notes after the results.", "structure": {"cell": {"a": 9.138, "b": 5.258, "c": 6.921, "beta": 95.52}, "sites": [["Sr", "2a", 0, 0, 0], ["Sc", "2c", 0, 0, 0.5], ["P", "4i", 0.3428, 0, 0.7553], ["O", "4i", 0.1751, 0, 0.7205], ["O", "4i", 0.3744, 0, 0.9829], ["O", "8j", 0.0914, 0.2592, 0.3222]], "relaxed_in": "r²SCAN", "starting_structure": "a calculated one from the Alexandria database"}, "values": {"band_gap_eV": 2.02, "gap_type": "indirect", "valence_top_at": "Γ", "conduction_bottom_at": "zone-boundary point k = (1, 0, −0.5)", "least_direct_gap_eV": 2.34, "least_direct_gap_at": "zone-boundary point k = (1, 0, −0.5)", "sizes_of_the_largest_moments_within_atomic_spheres_μB": {"O": 0.36}}, "ground_state": {"method": "r²SCAN", "program": "dft", "energy_above_hull_meV_per_atom": 105, "band_gap_eV": 0.79, "magnetic_order": "ferromagnetic", "kind_of_order_is_decided_in_this_method": false}, "notes_on_the_results": {"notes": ["Both edges belong to the minority spin.", "The remaining notes are on the crystal's structure and ground state.", "The crystal's relaxation began in space group P-3m1 with 12 atoms in the primitive cell, and didn't keep that symmetry.", "The magnetic order is undecided, since the lowest states are too close to rank with confidence.", "The gap depends on the order: in r²SCAN and on the same k-points, another state, with opposed spins and no net moment, has a gap that is 0.18 eV wider."]}, "run_times": {"this_property": ["HSE06 single point with band energies (12 atoms, 48 k-points, bands at 6 k-points, spin-polarised): 35 s on 16 vCPUs (Intel Xeon)."]}}